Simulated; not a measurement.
{"formula": "Pd2PtZn", "space_group": "P4/mmm", "property": "optical response and colour of a metal", "method": {"name": "r²SCAN", "program": "dft", "known_error": "In our tests on 21 metals, its reflectance near 633 nm missed the measured one by 4 percentage points in the median, but by 19 to 28 in copper, TiN and AuAl₂, and in an earlier test by 38 in VN."}, "notes": ["The spectrum is that of independent particles, without local fields or spin–orbit coupling. The free electrons' damping isn't calculated, but taken as 0.1 eV. The transitions between bands are smeared by 0.1 eV, and their lifetimes, which would smooth peaks and dips, are left out.", "A reflectance is a flat surface's at normal incidence, and the colour is that of its mirror reflection in daylight. They and ε are means over polarisations. The film is free-standing and has that mean ε, and the sunlight is AM1.5G. The sphere is far smaller than the wavelength, and a value for a range is a mean over photon energy.", "The lowest plasmon is taken as the first energy at which ε₁ rises through zero with an ε₂ under 2, or under 5 if that zero is sharp."], "structure": {"cell": {"a": 2.812, "c": 7.315}, "sites": [["Pd", "2g", 0, 0, 0.2717], ["Pt", "1c", 0.5, 0.5, 0], ["Zn", "1d", 0.5, 0.5, 0.5]], "relaxed_in": "r²SCAN", "starting_structure": "a calculated one from the Alexandria database"}, "values": {"unscreened_plasma_energy_of_free_electrons_eV": 6.26, "least_unscreened_plasma_energy_over_polarisations_eV": 5.14, "polarisation_of_plasmon_and_onset": "across c", "lowest_plasmon_eV": null, "interband_onset_eV": null, "reflectance_percent": {"450 nm": 56, "550 nm": 59, "633 nm": 64, "650 nm": 65}, "permittivity_at_633_nm": {"ε1": -9.2, "ε2": 17}, "interband_ε2": {"0.5 eV": 54, "0.75 eV": 44, "1 eV": 34, "1.25 eV": 27, "1.5 eV": 23, "2 eV": 16, "3 eV": 11, "5 eV": 5.4}, "plasmonic_quality_−ε1/ε2_at_633_nm": 0.53, "colour_CIELAB": {"L*": 82, "a*": 1, "b*": 4, "C*": 4}, "sunlight_absorbed_by_an_opaque_piece_percent": 32, "daylight_through_a_10_nm_film_percent": 27, "width_of_hyperbolic_range_eV": 0.0, "absorption_of_a_small_sphere_in_water_um2_per_um3": {"400 to 700 nm": 19, "700 to 1350 nm": 4.3}, "mean_interband_ε2_from_800_to_2500_nm": 35}, "ground_state": {"method": "r²SCAN", "program": "dft", "energy_above_hull_meV_per_atom": 35, "magnetic_order": "none"}, "notes_on_the_results": {"notes": ["The free electrons' plasma energy is 6.26 eV (6.8 across c and 5.1 along c). The plasmon is given for light polarised across c, where the crystal conducts best. That polarisation's ε₁ first rises through zero at 5.35 eV, but with an ε₂ of 4.9 that is too damped to count as a plasmon. With such a loss a zero counts only if its width is under a fifth of its energy, and this one's width is 3.87 eV. That polarisation has no plasmon up to 24 eV.", "For light polarised across c, the ε₂ of the transitions between bands is already over 1 at 0.3 eV, the lowest energy that is looked at, so no onset is given.", "The absorption of a small sphere of it in water has no strong, clear peak between 0.5 and 5 eV, but rises to 83 μm² per μm³ by 5 eV. The sphere's plasmon needs ε₁ near −3.5 and a small ε₂.", "From 5.35 eV to 5.92 eV, ε₁ is negative for one polarisation and positive for another, and that is the widest of several such stretches. But to count as hyperbolic it has to be larger in size than ε₂ in both, and no such range is 0.05 eV wide. Within that stretch it comes nearest at 5.68 eV, where ε is 0.64 + 5.3i across c and −0.97 + 4.5i along c."]}, "run_times": {"this_property": ["r²SCAN single point with independent-particle optics (4 atoms, 968 k-points, 484-point k-mesh for the optics, 69 bands, k·p interpolation between the k-points): 56 s on 4 vCPUs (AMD EPYC)."]}}